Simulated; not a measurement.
{"formula": "C14H8N2O4", "space_group": "Pc", "property": "Bader charges", "method": {"name": "r²SCAN+rVV10, with Bader's analysis of the density", "program": "our DFT code", "known_error": "In our tests on over 100 crystals, our DFT code's and VASP's mean charges of an element differed by 0.01 e in the median, and by about 0.3 e at most, in perchlorates, where our DFT code's match a calculation with all the electrons."}, "notes": ["Sites are numbered by element in the order of the structure's list, and are given only where an element's atoms differ by 0.05 e or more.", "A Bader charge is not an oxidation state: in a salt it's usually smaller, and in an alloy it also counts how the atoms share the space.", "Our own script averages the atoms' charges, and gives any maximum of the density on a bond between two like atoms of a non-metal or metalloid to those atoms.", "The remaining notes are on the crystal's structure and ground state.", "In a crystal of molecules, the gap in r²SCAN+rVV10 was typically 35 to 45% narrower than by G₀W₀ in our tests."], "structure": {"cell": {"a": 12.748, "b": 6.171, "c": 7.097, "beta": 96.13}, "sites": [["C", "2a", 0, 0.0135, 0], ["C", "2a", 0.0314, 0.3607, 0.4292], ["C", "2a", 0.1079, 0.0367, 0.0406], ["C", "2a", 0.1381, 0.3218, 0.4752], ["C", "2a", 0.3801, 0.1592, 0.1885], ["C", "2a", 0.4893, 0.2265, 0.2639], ["C", "2a", 0.5027, 0.4363, 0.3374], ["C", "2a", 0.5757, 0.0883, 0.2549], ["C", "2a", 0.6021, 0.487, 0.9063], ["C", "2a", 0.6741, 0.1685, 0.321], ["C", "2a", 0.6868, 0.3755, 0.397], ["C", "2a", 0.7795, 0.0684, 0.3233], ["C", "2a", 0.7997, 0.41, 0.4598], ["C", "2a", 0.961, 0.1899, 0.4442], ["H", "2a", 0.0037, 0.5188, 0.3809], ["H", "2a", 0.1432, 0.1901, 0.0866], ["H", "2a", 0.1961, 0.4493, 0.4675], ["H", "2a", 0.2906, 0.0822, 0.5959], ["H", "2a", 0.4334, 0.462, 0.8379], ["H", "2a", 0.565, 0.0728, 0.6951], ["H", "2a", 0.6134, 0.3253, 0.9637], ["H", "2a", 0.9477, 0.149, 0.0141], ["O", "2a", 0.3086, 0.2921, 0.1673], ["O", "2a", 0.3705, 0.0478, 0.648], ["O", "2a", 0.8017, 0.1077, 0.7644], ["O", "2a", 0.8411, 0.4393, 0.0472], ["N", "2a", 0.1758, 0.127, 0.5305], ["N", "2a", 0.8521, 0.2228, 0.4054]], "relaxed_in": "r²SCAN+rVV10", "starting_structure": "a measured one from the Crystallography Open Database"}, "values": {"mean_charges_e": {"C": 0.43, "H": 0.18, "O": -1.22, "N": -1.31}, "charges_of_unlike_sites_e": {"C1": 0.0, "C2": 0.0, "C3": 0.53, "C4": 0.55, "C5": 1.72, "C6": -0.01, "C7": -0.01, "C8": -0.01, "C9": 0.01, "C10": -0.04, "C11": -0.03, "C12": 1.48, "C13": 1.49, "C14": 0.39, "H1": 0.1, "H2": 0.12, "H3": 0.12, "H4": 0.63, "H5": 0.12, "H6": 0.11, "H7": 0.09, "H8": 0.13}, "mean_basin_volumes_Å3": {"C": 9.3, "H": 5.5, "O": 17.8, "N": 12.7}}, "ground_state": {"method": "r²SCAN+rVV10", "program": "our DFT code", "energy_above_hull_meV_per_atom": 229, "magnetic_order": "none"}, "notes_on_the_results": {"notes": ["The basins leave out 2% of the cell, where the density is under 0.001 electrons per bohr³.", "The remaining notes are on the crystal's structure and ground state.", "Its volume ends 9% smaller than in the measured structure from which it began. The calculation leaves out thermal and zero-point expansion."]}, "run_times": {"this_property": ["Our DFT code, r²SCAN+rVV10 single point with Bader charges (56 atoms, 72 k-points): 59 s on 16 vCPUs (Intel Xeon)."]}}